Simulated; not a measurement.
{"formula": "C2H9Cl2N5", "space_group": "P2_1/c", "property": "electric field gradients and quadrupole couplings", "method": {"name": "r²SCAN+rVV10", "program": "dft", "known_error": "In our tests on 74 crystals, 83 quadrupole couplings of various elements lay typically 10% from the measured ones, and within 25% four times in five, though small ones can be far off."}, "notes": ["The gradients are for atoms at rest. Vzz is the tensor's principal value of largest size. A coupling is the size of eQVzz/h, for the isotope's tabulated quadrupole moment Q (Stone, IAEA, INDC(NDS)-0833, 2021). A site's number counts its element's sites in the structure's order.", "Our tests had no ²H, and no ¹⁴N in a molecule. Where water or a CH₃, NH₃ or NH₄ group turns, a measured coupling is an average, and can be far smaller.", "The remaining notes are on the crystal's structure and ground state.", "In a crystal of molecules, the gap in r²SCAN+rVV10 was typically 35 to 45% narrower than by G₀W₀ in our tests."], "caution": "Some of these results are doubtful; see the notes after them.", "values": {"sites": {"C1": {"Vzz_1e21_V_per_m2": 2.39, "asymmetry": 0.61}, "C2": {"Vzz_1e21_V_per_m2": 2.45, "asymmetry": 0.59}, "H1": {"Vzz_1e21_V_per_m2": 3.42, "asymmetry": 0.17, "isotope": "2H", "quadrupole_coupling_size_MHz": 0.236, "highest_NQR_line_MHz": 0.187}, "H2": {"Vzz_1e21_V_per_m2": 2.56, "asymmetry": 0.29, "isotope": "2H", "quadrupole_coupling_size_MHz": 0.177, "highest_NQR_line_MHz": 0.145}, "H3": {"Vzz_1e21_V_per_m2": 3.1, "asymmetry": 0.17, "isotope": "2H", "quadrupole_coupling_size_MHz": 0.214, "highest_NQR_line_MHz": 0.17}, "H4": {"Vzz_1e21_V_per_m2": 2.86, "asymmetry": 0.19, "isotope": "2H", "quadrupole_coupling_size_MHz": 0.198, "highest_NQR_line_MHz": 0.158}, "H5": {"Vzz_1e21_V_per_m2": 2.97, "asymmetry": 0.16, "isotope": "2H", "quadrupole_coupling_size_MHz": 0.205, "highest_NQR_line_MHz": 0.162}, "H6": {"Vzz_1e21_V_per_m2": 3.36, "asymmetry": 0.15, "isotope": "2H", "quadrupole_coupling_size_MHz": 0.232, "highest_NQR_line_MHz": 0.183}, "H7": {"Vzz_1e21_V_per_m2": 3.04, "asymmetry": 0.2, "isotope": "2H", "quadrupole_coupling_size_MHz": 0.21, "highest_NQR_line_MHz": 0.168}, "H8": {"Vzz_1e21_V_per_m2": 3.2, "asymmetry": 0.16, "isotope": "2H", "quadrupole_coupling_size_MHz": 0.221, "highest_NQR_line_MHz": 0.175}, "H9": {"Vzz_1e21_V_per_m2": 3.36, "asymmetry": 0.18, "isotope": "2H", "quadrupole_coupling_size_MHz": 0.232, "highest_NQR_line_MHz": 0.185}, "N1": {"Vzz_1e21_V_per_m2": -7.05, "asymmetry": 0.47, "isotope": "14N", "quadrupole_coupling_size_MHz": 3.48, "highest_NQR_line_MHz": 3.02}, "N2": {"Vzz_1e21_V_per_m2": -6.37, "asymmetry": 0.53, "isotope": "14N", "quadrupole_coupling_size_MHz": 3.15, "highest_NQR_line_MHz": 2.77}, "N3": {"Vzz_1e21_V_per_m2": -8.43, "asymmetry": 0.53, "isotope": "14N", "quadrupole_coupling_size_MHz": 4.17, "highest_NQR_line_MHz": 3.67}, "N4": {"Vzz_1e21_V_per_m2": -7.62, "asymmetry": 0.38, "isotope": "14N", "quadrupole_coupling_size_MHz": 3.77, "highest_NQR_line_MHz": 3.19}, "N5": {"Vzz_1e21_V_per_m2": -6.84, "asymmetry": 0.49, "isotope": "14N", "quadrupole_coupling_size_MHz": 3.38, "highest_NQR_line_MHz": 2.95}, "Cl1": {"Vzz_1e21_V_per_m2": -1.83, "asymmetry": 0.97, "Vzz_axis": "at 80° to the line to its nearest atom, an H", "isotope": "35Cl", "quadrupole_coupling_size_MHz": 3.61, "highest_NQR_line_MHz": 2.07}, "Cl2": {"Vzz_1e21_V_per_m2": 0.95, "asymmetry": 0.31, "Vzz_axis": "at 31° to the line to its nearest atom, an H", "isotope": "35Cl", "quadrupole_coupling_size_MHz": 1.88, "highest_NQR_line_MHz": 0.955}}}, "structure": {"cell": {"a": 6.317, "b": 16.903, "c": 6.488, "beta": 96.33}, "sites": [["C", "4e", 0.0527, 0.0935, 0.1838], ["C", "4e", 0.3575, 0.1831, 0.2565], ["H", "4e", 0.0419, 0.5152, 0.8057], ["H", "4e", 0.0557, 0.2129, 0.1371], ["H", "4e", 0.1435, 0.6219, 0.5748], ["H", "4e", 0.2171, 0.0488, 0.4511], ["H", "4e", 0.2182, 0.5381, 0.4336], ["H", "4e", 0.2902, 0.1983, 0.759], ["H", "4e", 0.3566, 0.6443, 0.1186], ["H", "4e", 0.4837, 0.0708, 0.2544], ["H", "4e", 0.4435, 0.7231, 0.7074], ["N", "4e", 0.1199, 0.0374, 0.3167], ["N", "4e", 0.1165, 0.5843, 0.4515], ["N", "4e", 0.1535, 0.1651, 0.1809], ["N", "4e", 0.4026, 0.241, 0.7891], ["N", "4e", 0.5054, 0.1289, 0.293], ["Cl", "4e", 0.1224, 0.6849, 0.8713], ["Cl", "4e", 0.3714, 0.0542, 0.7683]], "relaxed_in": "r²SCAN+rVV10", "starting_structure": "a measured one from the Crystallography Open Database"}, "ground_state": {"method": "r²SCAN+rVV10", "program": "dft", "energy_above_hull_meV_per_atom": 47, "magnetic_order": "none"}, "notes_on_the_results": {"notes": ["By Löwdin's projections, Cl1's p orbital along the axis of Vzz holds 1.93 electrons, and the two across it 1.87 each on average; Cl2's p orbital along the axis of Vzz holds 1.88 electrons, and the two across it 1.92 each on average. These counts move charge from anions to cations, so they compare only between sites with like neighbours, and to about 0.03 electron. In our tests an imbalance of under 0.2 electron followed the gradient poorly.", "Where the asymmetry is near 1, Vzz's sign and axis say little."]}, "run_times": {"this_property": ["r²SCAN+rVV10 single point with electric field gradients (72 atoms, 64 k-points): 26 s on 16 vCPUs (Intel Xeon).", "r²SCAN+rVV10 single point (72 atoms, 64 k-points): 63 s on 16 vCPUs (Intel Xeon).", "Together these used 24 vCPU-minutes."]}}